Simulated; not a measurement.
{"formula": "Bi2Cu2O2TeSe", "space_group": "P4mm", "property": "band gap under pressure", "method": {"name": "r²SCAN, from cells of slightly less and more volume with the shape and atoms relaxed, at 0 K", "program": "dft", "known_error": "In our tests of r²SCAN on nine mostly stiff crystals without moments, the gap's dE/d ln V was on average 1.0 eV from the measured one and its dE/dP 7 meV per GPa, though a soft crystal's error per GPa can be many times that."}, "notes": ["The remaining notes are on the crystal's structure and ground state.", "r²SCAN puts Cu's and Ag's filled d levels too high, so such a compound's gap is typically 0.6 to 1.1 eV too narrow, and can close.", "With spin–orbit coupling a gap in r²SCAN is usually too narrow, so it needn't be nearer the real one than the gap without."], "caution": "Some of these results are doubtful; see the notes after them.", "structure": {"cell": {"a": 3.973, "c": 9.343}, "sites": [["Bi", "1a", 0, 0, 0], ["Bi", "1b", 0.5, 0.5, 0.2642], ["Cu", "2c", 0.5, 0, 0.6536], ["O", "2c", 0.5, 0, 0.1286], ["Te", "1a", 0, 0, 0.4628], ["Se", "1b", 0.5, 0.5, 0.8128]], "relaxed_in": "r²SCAN", "starting_structure": "a calculated one from the Open Quantum Materials Database"}, "values": {"gap_slope_with_pressure_meV_per_GPa": 54.2, "gap_slope_with_log_volume_eV": -4.25, "least_direct_gap_slope_with_log_volume_eV": -4.71, "hydrostatic_bulk_modulus_GPa": 78.4}, "ground_state": {"method": "r²SCAN", "program": "dft", "energy_above_hull_meV_per_atom": 24, "band_gap_eV": 0.18, "band_gap_with_spin_orbit_eV": 0.0, "magnetic_order": "none"}, "notes_on_the_results": {"notes": ["With 1% less and more volume (steps of 0.01 in ln V), and the shape and atoms relaxed, the pressure changes by +0.81 and −0.76 GPa, which is a bulk modulus of 78.4 GPa. Each 1% of volume changes a by 0.25% and c by 0.49%.", "The r²SCAN gap changes by +43 meV when squeezed and by −42 meV when stretched, so dE/d ln V is −4.25 eV and dE/dP is 54.2 meV per GPa.", "The least direct gap changes by +47 meV when squeezed and by −47 meV when stretched, so its dE/d ln V is −4.71 eV and its dE/dP is 60.0 meV per GPa.", "Spin–orbit coupling closes the gap in r²SCAN, so these values, which leave it out, may be far off."]}, "run_times": {"this_property": ["r²SCAN relaxation in a fixed cell, 5 runs (8 atoms, 256 k-points): from 18 s (1 step) to 43 s (5 steps) on 4 vCPUs (AMD EPYC), summing to 2.5 min.", "r²SCAN single point with band energies, 3 runs (8 atoms, 144 k-points): from 26 s (bands at 104 k-points) to 31 s (bands at 103 k-points) on 4 vCPUs (AMD EPYC), summing to 83 s.", "Together these used 16 vCPU-minutes."]}}